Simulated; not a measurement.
{"formula": "AgMnOTe", "space_group": "P4/nmm", "property": "relaxed structure and formation energy", "method": {"name": "r²SCAN", "program": "dft", "known_error": "On magnetic metals in our tests, it missed measured formation enthalpies by 0.08 eV per atom and volumes by 2% on average. Its competing phases and elements may have used any of our builds. Put on one zero, their energies agreed within 0.13 meV per atom in nine of ten, but about one magnetic run in fifty ended in another state."}, "notes": ["The values with spin–orbit coupling rest on a further run, with no atom moved and the spins started along c. All the others leave it out.", "The hull is built from a list of measured and predicted phases of these elements, in the same method. Most of those were relaxed by a learned potential and then loosely by DFT, which in a few left the potential's cell as it was.", "In our tests the cohesive energies of 22 transition metals missed by 0.4 eV per atom on average, and a compound carries its elements' errors in proportion.", "The states at the Fermi level are averaged over about 0.1 eV.", "Our list of phases has no other structure of this formula, so none was compared.", "r²SCAN can give a metal moments that are too large, or that the real one lacks, and can choose the wrong order."], "values": {"formation_energy_eV_per_atom": -0.945, "energy_above_hull_meV_per_atom": 81, "cohesive_energy_eV_per_atom": 3.75, "band_gap_eV": 0.0, "states_at_fermi_level_per_eV_per_atom": 0.22, "unenhanced_sommerfeld_coefficient_mJ_per_K2_per_mol_of_atoms": 0.52, "density_g_per_cm3": 6.4, "volume_Å3_per_atom": 19.89, "magnetic_order": "antiferromagnetic", "kind_of_order_is_decided_in_this_method": true, "net_moment_μB_per_formula_unit": 0.0, "formation_energy_with_spin_orbit_eV_per_atom": -0.94, "band_gap_with_spin_orbit_eV": 0.0, "states_at_fermi_level_with_spin_orbit_per_eV_per_atom": 0.23, "dimensions_of_bonding": 3, "is_polar": false, "nearest_neighbours_Å": {"Mn–O": 2.03, "Ag–Te": 2.83}, "neighbours": {"Ag": "5 Te (4 at 2.83 and 1 at 3.16 Å) [AgTe₅ square pyramid]", "Mn": "4 O at 2.03 Å and 1 Te at 2.84 Å [MnO₄Te square pyramid]", "O": "4 Mn at 2.03 Å", "Te": "5 Ag (4 at 2.83 and 1 at 3.16 Å) and 1 Mn at 2.84 Å"}, "shortest_distances_of_other_pairs_Å": {"Mn–Mn": 2.94, "Ag–Ag": 3.91}, "lowest_mixture_of_other_formulas": [{"formula": "Mn3O4", "space_group": "I4_1/amd", "share_of_atoms": 0.438, "formation_energy_eV_per_atom": -2.083}, {"formula": "Ag2Te", "space_group": "P2_1/c", "share_of_atoms": 0.375, "formation_energy_eV_per_atom": -0.103, "structure_is_from": "our own calculations"}, {"formula": "MnTe", "space_group": "P4/nmm", "share_of_atoms": 0.125, "formation_energy_eV_per_atom": -0.607, "structure_is_from": "our own calculations"}, {"formula": "Te", "share_of_atoms": 0.062}], "energy_above_that_mixture_meV_per_atom": 81}, "structure": {"origin_choice": 2, "cell": {"a": 3.958, "c": 10.156}, "sites": [["Ag", "2c", 0.25, 0.25, 0.3655], ["Mn", "2c", 0.25, 0.25, 0.9564], ["O", "2a", 0.75, 0.25, 0], ["Te", "2c", 0.25, 0.25, 0.6769]], "relaxed_in": "r²SCAN", "before_relaxation": {"source": "a calculated one from the Open Quantum Materials Database", "space_group": "P4/nmm", "origin_choice": 2, "cell": {"a": 4.005, "c": 10.063}, "sites": [["Ag", "2c", 0.25, 0.25, 0.3653], ["Mn", "2c", 0.25, 0.25, 0.9495], ["O", "2a", 0.75, 0.25, 0], ["Te", "2c", 0.25, 0.25, 0.6657]]}}, "notes_on_the_results": {"notes": ["DFT reaches this structure both by itself and after a learned potential has taken the relaxation's first steps. No distortion of lower symmetry was looked for, except any that an order of spins or orbitals brings, so the crystal may be unstable against one.", "Through its 5 Te, Ag shares edges with 8 Ag, and corners with 4 Ag (Ag–Te–Ag 163°) and 5 Mn. Through its 4 O and 1 Te, Mn shares edges with 4 Mn, and corners with 5 Ag and 4 Mn (Mn–O–Mn 155°).", "The formation energy is relative to fcc Ag, antiferromagnetic δ-Mn (lower in r²SCAN than its usual form), O₂ molecules and trigonal Te.", "The MnTe in the mixture lies 49 meV per atom below its usual form, which is in space group P6_3/mmc (COD 1537607).", "Its electrons could fill whole bands, but these overlap the next by at least 1.89 eV."]}, "run_times": {"relaxation_and_ground_state": ["The learned potential PET-OMat, first guess at the structure, which DFT may not use (8 atoms): 11 s on 4 vCPUs (AMD EPYC).", "r²SCAN single point, 10 runs (spin-polarised): from 9 s (8 atoms, 64 k-points) to 30 s (8 atoms, 588 k-points) on 4 vCPUs (AMD EPYC), summing to 3.0 min.", "r²SCAN single point, 3 runs (spin-polarised, light settings): from 10 s (16 atoms, 100 k-points) to 33 s (32 atoms, 64 k-points) on 16 vCPUs (AMD EPYC), summing to 61 s.", "r²SCAN relaxation, 2 runs (8 atoms, 256 k-points, spin-polarised, 6 steps): 20 to 29 s each on 16 vCPUs (AMD EPYC).", "r²SCAN relaxation (8 atoms, 100 k-points, spin-polarised, 4 steps): 17 s on 4 vCPUs (AMD EPYC).", "r²SCAN single point with band energies (8 atoms, 588 k-points, bands at 149 k-points, spin-polarised): 23 s on 16 vCPUs (AMD EPYC).", "r²SCAN single point with density of states (8 atoms, 128 k-points, 1,024-point k-mesh for the density of states, spin-polarised): 14 s on 16 vCPUs (AMD EPYC).", "r²SCAN+SOC single point with density of states (8 atoms, 128 k-points, 1,024-point k-mesh for the density of states): 24 s on 16 vCPUs (AMD EPYC).", "Together these used 59 vCPU-minutes."]}}